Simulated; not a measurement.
{"formula": "Sr2CePuN4", "space_group": "P2/m", "property": "altermagnetism and spin splitting", "method": {"name": "r²SCAN", "program": "dft", "known_error": "Its classing of a given order agreed with a second analysis for all 137 antiferromagnets in our tests, so it is as sure as the calculated order and structure."}, "notes": ["These values belong to the calculated collinear order, which may well not be the real one, and another order would have others.", "The values leave out spin–orbit coupling.", "The remaining notes are on the crystal's structure and ground state.", "A partly filled 5f shell has several states in r²SCAN, and a calculation can end in one that is up to 0.1 eV per atom above the lowest, with another gap and another ranking of the magnetic orders.", "The moments on plutonium are the spins alone, without the orbital moment, which opposes the spin and is usually as large or larger. The real moments on plutonium, and their order, may be quite different, or they may vanish.", "r²SCAN puts the filled 5f levels of plutonium too high and the empty ones too low, so the real gap may be much wider than r²SCAN's.", "r²SCAN can choose the wrong magnetic order, or give one to a crystal that really has none."], "values": {"is_altermagnet": false, "largest_spin_moment_within_a_sphere_μB": 3.71}, "structure": {"cell": {"a": 6.262, "b": 3.596, "c": 6.35, "beta": 109.59}, "sites": [["Sr", "1a", 0, 0, 0], ["Sr", "1e", 0.5, 0.5, 0], ["Ce", "1f", 0, 0.5, 0.5], ["Pu", "1g", 0.5, 0, 0.5], ["N", "2m", 0.2359, 0, 0.708], ["N", "2n", 0.2739, 0.5, 0.296]], "relaxed_in": "r²SCAN", "starting_structure": "a calculated one from the Alexandria database"}, "ground_state": {"method": "r²SCAN", "program": "dft", "energy_above_hull_meV_per_atom": 8, "magnetic_order": "antiferromagnetic"}, "notes_on_the_results": {"notes": ["In the calculated order, spins are parallel out to 6.26 Å, and opposed in all of the Pu–Pu pairs at 6.35 Å and in none at 7.19 Å. The real crystal's pattern can be another.", "It isn't an altermagnet, since a translation takes one spin's atoms to the other's, which makes the two spins' bands the same at every k-point. None of the orders that were searched is one."]}}